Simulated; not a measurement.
{"formula": "As", "space_group": "R-3m", "property": "phonon-limited electrical resistivity", "method": {"name": "An attempt at harmonic phonons and their coupling to the electrons by linear response in r²SCAN, without spin–orbit coupling", "program": "dft", "known_error": "In our tests it gave 0.8 to 1.4 times the measured resistivities of 15 elements, and over twice that of Cd."}, "notes": ["The run wasn't on the structure given, but on the one to which it relaxes again in r²SCAN without dispersion forces."], "structure": {"cell": {"a": 3.76, "c": 10.75}, "sites": [["As", "6c", 0, 0, 0.2259]], "relaxed_in": "r²SCAN+rVV10", "starting_structure": "a measured one from the Crystallography Open Database"}, "values": {"resistivity_300K_microohm_cm": null}, "ground_state": {"method": "r²SCAN+rVV10", "program": "dft", "energy_above_hull_meV_per_atom": 0, "magnetic_order": "none"}, "notes_on_the_results": {"notes": ["No value is given. On its mesh of k-points, and without spin–orbit coupling, r²SCAN gives it a gap of about 0.6 eV, so the linear response wasn't started. The crystal may be a semiconductor, or a semimetal whose small pockets that mesh misses."]}, "run_times": {"this_property": ["r²SCAN single point (2 atoms, 6×6×6 k-mesh): 4 s on 4 vCPUs (AMD EPYC).", "r²SCAN relaxation, 3 runs (2 atoms): from 7 s (320 k-points, 4 steps) to 32 s (13×13×13 k-mesh, 17 steps) on 4 vCPUs (AMD EPYC), summing to 48 s.", "Together these used 3.5 vCPU-minutes."]}}